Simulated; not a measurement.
{"formula": "MnMoN2", "space_group": "Pbcm", "property": "band gap", "method": {"name": "HSE06, without phonons or spin–orbit coupling", "program": "dft", "known_error": "In our tests on 44 magnetic insulators of 3d metals, HSE06 missed the measured gap, mostly an edge of absorption, by 0.7 eV on average, and was usually too wide."}, "notes": ["Whether the gap is direct is judged in the zone of the magnetic cell, which is twice as large as the crystal's primitive cell and folds its bands.", "The remaining notes are on the crystal's structure and ground state.", "r²SCAN can choose the wrong magnetic order, or give one to a crystal that really has none."], "caution": "The crystal's structure or ground state is in some doubt; see the notes after the results.", "structure": {"cell": {"a": 2.896, "b": 5.037, "c": 11.014}, "sites": [["Mn", "4c", 0.2117, 0.25, 0], ["Mo", "4d", 0.2504, 0.2491, 0.25], ["N", "8e", 0.2526, 0.5838, 0.6319]], "relaxed_in": "r²SCAN", "starting_structure": "a calculated one from the Materials Project"}, "values": {"band_gap_eV": 1.24, "gap_type": "indirect", "least_direct_gap_eV": 1.65}, "ground_state": {"method": "r²SCAN", "program": "dft", "energy_above_hull_meV_per_atom": 11, "band_gap_eV": 0.61, "magnetic_order": "antiferromagnetic"}, "notes_on_the_results": {"notes": ["The remaining notes are on the crystal's structure and ground state.", "The crystal's relaxation began in space group P6_3/mmc with 8 atoms in the primitive cell, and didn't keep that symmetry.", "The crystal lies 11 meV per atom above another structure of this formula, one from our own calculations in space group P6_3/mmc.", "A non-collinear magnetic order, of which none was calculated, is likely to be lower."]}, "run_times": {"this_property": ["HSE06 single point with band energies (32 atoms, 24 k-points, bands at 3 k-points, spin-polarised): 6.2 min on 16 vCPUs (Intel Xeon)."]}}